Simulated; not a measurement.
{"formula": "In5Ga2Sn4", "space_group": "C2/m", "property": "electric field gradients and quadrupole couplings", "method": {"name": "r²SCAN", "program": "dft", "known_error": "In our tests on 74 crystals, 83 quadrupole couplings of various elements lay typically 10% from the measured ones, and within 25% four times in five, though small ones can be far off."}, "notes": ["The gradients are for atoms at rest. Vzz is the tensor's principal value of largest size. A coupling is the size of eQVzz/h, for the isotope's tabulated quadrupole moment Q (Stone, IAEA, INDC(NDS)-0833, 2021). A site's number counts its element's sites in the structure's order.", "Spin–orbit coupling is left out, which can move the gradients at and beside In and Sn. In our tests it moved some heavy elements' by next to nothing, and Bi's in Bi₂Se₃ by over half.", "The remaining notes are on the crystal's structure and ground state.", "r²SCAN puts grey tin, the reference for Sn, about 0.1 eV per atom too far below white tin, the metal (against the real difference in Mehl et al., arXiv:2010.07168). So a metal's formation energy can be about 0.1 eV too high for each Sn atom, as our fit to measured intermetallics also finds, with a wide scatter. That changes its energy above the hull only where elemental Sn is a competing phase."], "caution": "Some of these results are doubtful; see the notes after them.", "values": {"sites": {"In1": {"Vzz_1e21_V_per_m2": 6.42, "asymmetry": 0.37, "isotope": "115In", "quadrupole_coupling_size_MHz": 120, "highest_NQR_line_MHz": 19.8}, "In2": {"Vzz_1e21_V_per_m2": 2.85, "asymmetry": 0.69, "isotope": "115In", "quadrupole_coupling_size_MHz": 53.1, "highest_NQR_line_MHz": 8.5}, "In3": {"Vzz_1e21_V_per_m2": -1.69, "asymmetry": 0.02, "isotope": "115In", "quadrupole_coupling_size_MHz": 31.5, "highest_NQR_line_MHz": 5.25}, "Ga": {"Vzz_1e21_V_per_m2": -3.95, "asymmetry": 0.8, "Vzz_axis": "towards a neighbouring Sn", "isotope": "69Ga", "quadrupole_coupling_size_MHz": 16.3, "highest_NQR_line_MHz": 8.98}, "Sn1": {"Vzz_1e21_V_per_m2": -7.39, "asymmetry": 0.08}, "Sn2": {"Vzz_1e21_V_per_m2": null}}}, "structure": {"cell": {"a": 19.847, "b": 3.241, "c": 9.012, "beta": 102.26}, "sites": [["In", "2a", 0, 0, 0], ["In", "4i", 0.3173, 0, 0.0909], ["In", "4i", 0.3734, 0, 0.7979], ["Ga", "4i", 0.0868, 0, 0.456], ["Sn", "4i", 0.2222, 0, 0.6306], ["Sn", "4i", 0.4656, 0, 0.3038]], "relaxed_in": "r²SCAN", "starting_structure": "a calculated one from the Alexandria database"}, "ground_state": {"method": "r²SCAN", "program": "dft", "energy_above_hull_meV_per_atom": 94, "magnetic_order": "none"}, "notes_on_the_results": {"notes": ["In 10²¹ V/m², Vzz comes out as +1.56 (asymmetry 0.68) at Sn2. That isn't given as a value, since it changes much with the k-points.", "At Ga, a coarser mesh of k-points changes the gradient by 5%.", "By Löwdin's projections, Ga's p orbital along the axis of Vzz holds 0.68 electrons, and the two across it 0.61 each on average. These counts move charge from anions to cations, so they compare only between sites with like neighbours, and to about 0.03 electron. In our tests an imbalance of under 0.2 electron followed the gradient poorly.", "At In1, In2, In3 and Sn1, a coarser mesh of k-points may change the gradient by up to a quarter, or by 0.04 × 10²¹ V/m² where it is small."]}, "run_times": {"this_property": ["r²SCAN single point with electric field gradients, 2 runs (11 atoms): 16 s (800 k-points) and 20 s (360 k-points) on 16 vCPUs.", "r²SCAN single point (11 atoms, 320 k-points): 46 s on 16 vCPUs (Intel Xeon).", "Together these used 22 vCPU-minutes."]}}